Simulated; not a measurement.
{"formula": "Ca3Au4", "space_group": "R-3", "property": "relaxed structure and formation energy", "method": {"name": "r²SCAN", "program": "dft", "known_error": "On alloys and other crystals with few anions or none in our tests, it missed measured formation enthalpies by 0.05 eV per atom and volumes by 1.5% on average."}, "notes": ["A learned potential took the relaxation's first steps, and DFT finished it. No distortion of lower symmetry was looked for, except any that an order of spins or orbitals brings, so the crystal may be unstable against one.", "The values with spin–orbit coupling rest on a further run, with no atom moved. All the others leave it out.", "The hull is built from a list of measured and predicted phases of these elements, in the same method. Most of those were relaxed by a learned potential and then loosely by DFT, which in a few left the potential's cell as it was.", "In our tests the cohesive energies of 22 transition metals missed by 0.4 eV per atom on average, and a compound carries its elements' errors in proportion.", "The states at the Fermi level are averaged over about 0.1 eV.", "A label such as Au1 counts that element's sites, in the structure's order.", "The formation energy is relative to fcc Ca and fcc Au.", "Our list of phases has no other structure of this formula, so none was compared."], "structure": {"cell": {"a": 13.765, "c": 5.934}, "sites": [["Ca", "18f", 0.0456, 0.2089, 0.2375], ["Au", "3a", 0, 0, 0], ["Au", "3b", 0, 0, 0.5], ["Au", "18f", 0.0544, 0.444, 0.39]], "relaxed_in": "r²SCAN", "before_relaxation": {"source": "a calculated one from the Materials Project", "space_group": "R-3", "cell": {"a": 13.729, "c": 5.994}, "sites": [["Ca", "18f", 0.0457, 0.2085, 0.2375], ["Au", "3a", 0, 0, 0], ["Au", "3b", 0, 0, 0.5], ["Au", "18f", 0.0542, 0.4437, 0.3891]]}}, "values": {"formation_energy_eV_per_atom": -0.822, "energy_above_hull_meV_per_atom": 2, "cohesive_energy_eV_per_atom": 3.67, "band_gap_eV": 0.0, "states_at_fermi_level_per_eV_per_atom": 0.37, "unenhanced_sommerfeld_coefficient_mJ_per_K2_per_mol_of_atoms": 0.88, "density_g_per_cm3": 9.29, "volume_Å3_per_atom": 23.19, "magnetic_order": "none", "formation_energy_with_spin_orbit_eV_per_atom": -0.813, "band_gap_with_spin_orbit_eV": 0.0, "states_at_fermi_level_with_spin_orbit_per_eV_per_atom": 0.38, "dimensions_of_bonding": 3, "is_polar": false, "nearest_neighbours_Å": {"Au–Au": 2.94, "Ca–Au": 2.94}, "neighbours": {"Ca": "9 Au at 2.94 to 3.38 Å and 1 Ca at 3.57 Å", "Au1": "2 Au at 2.97 Å and 6 Ca at 2.97 Å", "Au2": "2 Au at 2.97 Å and 6 Ca at 3.05 Å", "Au3": "3 Au (1 at 2.94 and 2 at 3.02 Å) and 7 Ca at 2.94 to 3.38 Å"}, "lowest_mixture_of_other_formulas": [{"formula": "Ca7Au10", "space_group": "Cmce", "share_of_atoms": 0.809, "formation_energy_eV_per_atom": -0.817, "structure_is_by_analogy": true}, {"formula": "CaAu", "space_group": "P2_1/m", "share_of_atoms": 0.191, "formation_energy_eV_per_atom": -0.853, "structure_is_by_analogy": true}], "energy_above_that_mixture_meV_per_atom": 2}, "notes_on_the_results": {"notes": ["The relaxed crystal is itself among the listed phases, one from the Materials Project, and the Materials Project or the COD lists a sample in its space group.", "No lower state came from starting with parallel spins."]}, "run_times": {"relaxation_and_ground_state": ["r²SCAN single point, 2 runs (14 atoms): 13 s (112 k-points, light settings) and 39 s (32 k-points, spin-polarised) on 4 vCPUs (AMD EPYC).", "r²SCAN single point, 3 runs (14 atoms): from 13 s to 20 s (both of those: 112 k-points, spin-polarised, light settings) on 16 vCPUs (AMD EPYC), summing to 47 s.", "r²SCAN relaxation (14 atoms, 135 k-points, 5 steps): 41 s on 16 vCPUs (AMD EPYC).", "r²SCAN single point with band energies (14 atoms, 135 k-points, bands at 154 k-points): 24 s on 16 vCPUs (AMD EPYC).", "r²SCAN single point with density of states (14 atoms, 80 k-points, 640-point k-mesh for the density of states): 15 s on 16 vCPUs (AMD EPYC).", "r²SCAN+SOC single point with density of states (14 atoms, 80 k-points, 640-point k-mesh for the density of states): 3.8 min on 16 vCPUs (AMD EPYC).", "Together these used 97 vCPU-minutes."]}}